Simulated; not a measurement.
{"formula": "GdNi3Al9", "space_group": "R32", "property": "altermagnetism and spin splitting", "method": {"name": "r²SCAN", "program": "dft", "known_error": "Its classing of a given order agreed with a second analysis for all 137 antiferromagnets in our tests, and r²SCAN overstated the largest splitting by 40% in the one metal that we set against photoemission (Yang et al., arXiv:2405.12575)."}, "notes": ["These values belong to the calculated collinear order, which may well not be the real one, and another order would have others.", "A mean splitting is over a k-mesh with points where symmetry allows no splitting, which in our tests made it typically 5% too low, and can hide most of a small one.", "The remaining notes are on the crystal's structure and ground state.", "r²SCAN can choose the wrong magnetic order in a metal."], "structure": {"cell": {"a": 7.255, "c": 27.319}, "sites": [["Gd", "6c", 0, 0, 0.1668], ["Ni", "18f", 0, 0.6606, 0.4179], ["Al", "6c", 0, 0, 0.0518], ["Al", "6c", 0, 0, 0.2819], ["Al", "6c", 0, 0, 0.3867], ["Al", "9d", 0.6658, 0, 0], ["Al", "9e", 0.7923, 0, 0.5], ["Al", "18f", 0, 0.329, 0.5683]], "relaxed_in": "r²SCAN", "starting_structure": "a calculated one from the Materials Project"}, "values": {"is_altermagnet": true, "largest_spin_moment_within_a_sphere_μB": 7.12, "wave_type": "g", "mean_splitting_in_the_top_1_eV_of_filled_states_eV": 0.011, "mean_splitting_in_the_bottom_1_eV_of_empty_states_eV": 0.01, "largest_splitting_in_those_filled_states_eV": 0.072, "largest_spin_polarisation_of_a_current_percent": 0, "is_clearly_below_other_sorts_of_order": false, "best_other_order_less_best_altermagnet_meV_per_magnetic_atom": -0.1}, "ground_state": {"method": "r²SCAN", "program": "dft", "energy_above_hull_meV_per_atom": 0, "magnetic_order": "antiferromagnetic"}, "notes_on_the_results": {"notes": ["In the calculated order, spins are opposed in all of the Gd–Gd pairs at 4.19 Å. The real crystal's pattern can be another.", "It is an altermagnet, of g-wave type. No translation or inversion takes one spin's atoms to the other's, but a twofold rotation does. So the two spins' bands are split, with a sign that changes across four surfaces through Γ. Of the orders that were searched, the best that isn't an altermagnet lies within 4 meV per Gd of it, which is too close to rank. That compares the best order of each sort on the structure and k-points of the search's rougher runs, and so leaves out what each gains by relaxing. The two oppose about the same shares of the near pairs of spins, so a list of orders by those shares may show them as one. An order that alternates from cell to cell is no altermagnet. For each of the 3 distinct ways to double the cell, the one that is most like this order was also run, with no atom moved from this order's own relaxed structure. The lowest of those, which alternates across the (001) planes, lies within 4 meV per Gd of it, which is too close to rank. The energy that is given for the best other order counts the lowest of the doubled cells too.", "The splittings leave out spin–orbit coupling, and are between each band and the same band of the other spin at its k-point. The largest splitting found in the top 1 eV of the filled states is 0.072 eV, between −0.80 and −0.73 eV from the Fermi level, at a point near k = (0.27, 0.4, 0.67). Bands are paired in order of energy, which understates a splitting where they cross. By its symmetry, a current is unpolarised in every direction. Here k is in the reciprocal axes of the conventional cell."]}, "run_times": {"this_property": ["r²SCAN single point, 4 runs (spin-polarised): from 31 s (26 atoms, 128 k-points) to 2.1 min (52 atoms, 64 k-points) on 16 vCPUs (AMD EPYC), summing to 5.1 min."]}}